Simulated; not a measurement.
{"formula": "V4W3Mo4", "space_group": "I4/mmm", "property": "electric field gradients and quadrupole couplings", "method": {"name": "r²SCAN", "program": "dft", "known_error": "In our tests on 74 crystals, 83 quadrupole couplings of various elements lay typically 10% from the measured ones, and within 25% four times in five, though small ones can be far off."}, "notes": ["The gradients are for atoms at rest. Vzz is the tensor's principal value of largest size. A coupling is the size of eQVzz/h, for the isotope's tabulated quadrupole moment Q (Stone, IAEA, INDC(NDS)-0833, 2021). A site's number counts its element's sites in the structure's order.", "Spin–orbit coupling is left out, which can move the gradients at and beside W. In our tests it moved some heavy elements' by next to nothing, and Bi's in Bi₂Se₃ by over half.", "We haven't compared a gradient at W1 and W2 with measurement, so the known error doesn't cover it."], "caution": "Some of these results are doubtful; see the notes after them.", "structure": {"cell": {"a": 3.097, "c": 33.943}, "sites": [["V", "4e", 0, 0, 0.0914], ["V", "4e", 0, 0, 0.2721], ["W", "2a", 0, 0, 0], ["W", "4e", 0, 0, 0.3629], ["Mo", "4e", 0, 0, 0.1835], ["Mo", "4e", 0, 0, 0.453]], "relaxed_in": "r²SCAN", "starting_structure": "a calculated one from the Alexandria database"}, "values": {"sites": {"V1": {"Vzz_1e21_V_per_m2": 0.22, "asymmetry": 0.0, "Vzz_axis": "along c", "isotope": "51V", "quadrupole_coupling_size_MHz": 0.282, "highest_NQR_line_MHz": 0.06}, "V2": {"Vzz_1e21_V_per_m2": -0.41, "asymmetry": 0.0, "Vzz_axis": "along c", "isotope": "51V", "quadrupole_coupling_size_MHz": 0.519, "highest_NQR_line_MHz": 0.111}, "W1": {"Vzz_1e21_V_per_m2": -0.42, "asymmetry": 0.0}, "W2": {"Vzz_1e21_V_per_m2": -1.71, "asymmetry": 0.0}, "Mo1": {"Vzz_1e21_V_per_m2": null}, "Mo2": {"Vzz_1e21_V_per_m2": 0.64, "asymmetry": 0.0, "isotope": "95Mo", "quadrupole_coupling_size_MHz": 0.341, "highest_NQR_line_MHz": 0.102}}}, "ground_state": {"method": "r²SCAN", "program": "dft", "energy_above_hull_meV_per_atom": 18, "magnetic_order": "none"}, "notes_on_the_results": {"notes": ["In 10²¹ V/m², Vzz comes out as −0.34 (asymmetry 0.00) at Mo1. That isn't given as a value, since it changes much with the k-points.", "At V1, a coarser mesh of k-points changes the gradient by 24%.", "At V2, a coarser mesh of k-points changes the gradient by 5%.", "By Löwdin's projections, V1's d orbitals hold 3.92 electrons, and dxy + dx²−y² − (dxz + dyz)/2 − dz² is −0.01, with z along the axis of Vzz; V2's d orbitals hold 3.93 electrons, and dxy + dx²−y² − (dxz + dyz)/2 − dz² is −0.02, with z along the axis of Vzz. These counts move charge from anions to cations, so they compare only between sites with like neighbours, and to about 0.03 electron. A positive imbalance makes Vzz more positive, but uneven p orbitals, which aren't counted, often outweigh it.", "At W1, W2 and Mo2, a coarser mesh of k-points may change the gradient by up to a quarter, or by 0.04 × 10²¹ V/m² where it is small."]}, "run_times": {"this_property": ["r²SCAN single point with electric field gradients (11 atoms, 1,323 k-points): 31 s on 16 vCPUs (Intel Xeon).", "r²SCAN single point with electric field gradients (11 atoms, 484 k-points): 12 s on 4 vCPUs (AMD EPYC).", "r²SCAN single point (11 atoms, 484 k-points): 16 s on 4 vCPUs (AMD EPYC).", "Together these used 10 vCPU-minutes."]}}